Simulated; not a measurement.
{"formula": "MnTiO4", "space_group": "P2_1/c", "property": "surface energy and band edges", "of": {"face": "(1 0 -1)", "termination": "2 O, with MnTi at 0.88 Å beneath it as cut"}, "method": {"name": "r²SCAN+U (U = 1.7 eV on Mn and 1.4 eV on Ti) on a slab, with HSE06 for the band edges that are marked so", "program": "dft", "known_error": "Magnets with a gap are untested, and on ten faces of other crystals ionisation energies were on average 0.8 eV too low in r²SCAN and 0.4 eV off in HSE06, and up to 1.7 and 1.1 too low. No slab in those tests had a U."}, "notes": ["The slab was started in the crystal's magnetic order, and no other was tried at the face.", "The moments are sizes, for each element's outermost atoms, however deep those lie. Each is within a sphere whose radius is about 0.4 of its atom's shortest bond, so a change in that bond at the face changes the value by that alone.", "The cut breaks 7.6 Mn–O (1.92 Å) and 7.6 Ti–O (1.96 Å) bonds per nm², for the two new faces together.", "With a U, the d or f electrons at a face may have several states, and no other was sought.", "The slab is bare and stoichiometric. A learned potential (PET-OMat) chose its cut and starting positions, from which r²SCAN+U relaxed it, with its middle held. A reconstruction may have been missed.", "The remaining notes are on the crystal's structure and ground state.", "In our tests on oxides, the gap in r²SCAN with a U missed measured ones by 0.5 eV on average, and was about as often too wide as too narrow.", "r²SCAN+U can choose the wrong magnetic order, or give one to a crystal that really has none."], "caution": "Some of these results are doubtful; see the notes after them.", "structure": {"cell": {"a": 5.368, "b": 4.506, "c": 5.353, "beta": 113.8}, "sites": [["Mn", "2a", 0, 0, 0], ["Ti", "2d", 0.5, 0, 0.5], ["O", "4e", 0.1473, 0.2012, 0.3433], ["O", "4e", 0.3423, 0.6856, 0.6452]], "relaxed_in": "r²SCAN+U (U = 1.7 eV on Mn and 1.4 eV on Ti)", "starting_structure": "a calculated one from the Alexandria database", "slab": {"atoms": 120, "thickness_A": 22.5, "surface_cell": {"a": 4.51, "b": 11.71, "gamma": 90.0}}}, "values": {"surface_energy_J_per_m2": 1.27, "ionisation_energy_eV": 7.75, "electron_affinity_eV": 6.38, "ionisation_energy_hse06_eV": 8.59, "electron_affinity_hse06_eV": 6.2, "gap_at_face_eV": 1.37, "tensile_surface_stress_averaged_over_directions_N_per_m": 0.7, "outer_atoms_move_out_from_slab_middle_A": {"O": 0.02}, "moment_within_spheres_of_topmost_atoms_μB": {"Mn": 2.47}, "their_moment_within_spheres_in_the_crystal_μB": {"Mn": 2.55}}, "ground_state": {"method": "r²SCAN+U", "program": "dft", "energy_above_hull_meV_per_atom": 18, "magnetic_order": "antiferromagnetic"}, "notes_on_the_results": {"notes": ["The crystal itself has a stress across the face that comes to 0.4 N/m, so the surface stress may be off by about as much."]}, "run_times": {"this_property": ["The learned potential PET-OMat, first guess at the structure, which DFT may not use (24 atoms): 11 s on 4 vCPUs (AMD EPYC).", "The learned potential PET-OMat, screening and relaxations of candidate slabs, 4 runs: from 1.7 min (at most 96 atoms, 1 face) to 6.9 min (at most 200 atoms, 3 faces) on 16 vCPUs (AMD EPYC), summing to 17 min.", "r²SCAN+U relaxation in a fixed cell, 6 runs (spin-polarised, cell with vacuum): from 71 s (72 atoms, 6 k-points, 7 steps) to 3.6 min (120 atoms, 8 k-points, 8 steps) on 16 vCPUs (AMD EPYC), summing to 15 min.", "r²SCAN+U single point, 13 runs (spin-polarised): from 10 s (24 atoms, 72 k-points) to 3.9 min (144 atoms, 15 k-points, cell with vacuum) on 16 vCPUs (AMD EPYC), summing to 16 min.", "r²SCAN+U single point with band energies, 3 runs (spin-polarised, cell with vacuum): from 4.7 min (120 atoms, 10 k-points, bands at 18 k-points) to 7.0 min (144 atoms, 15 k-points, bands at 17 k-points) on 16 vCPUs (AMD EPYC), summing to 18 min.", "r²SCAN+U single point with band energies (24 atoms, 32 k-points, bands at 1 k-point, spin-polarised): 16 s on 4 vCPUs (AMD EPYC).", "HSE06 single point with band energies (24 atoms, 32 k-points, bands at 2 k-points, spin-polarised): 40 s on 16 vCPUs (AMD EPYC).", "HSE06 single point, 3 runs (6 k-points, spin-polarised, cell with vacuum): from 4.9 min (72 atoms) to 12 min (96 atoms) on 16 vCPUs (AMD EPYC), summing to 23 min.", "Together these used 24 vCPU-hours.", "These runs were for 3 cuts of its faces together."]}}